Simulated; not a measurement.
{"formula": "CuTe", "space_group": "Pmmn", "property": "sound speeds, the Debye temperature, and rough estimates of the thermal conductivity", "method": {"name": "Christoffel's equation for sound, starting from the crystal as relaxed in rVV10", "program": "VASP 6.6.1", "run_in": "rVV10", "by_quantity": ["Debye temperature, longitudinal speed of sound, transverse speed of sound: rVV10, from the elastic constants"], "in_general": "The elastic constants, from strained cells in the ground state's own method, give the speeds and the Debye temperature. Cahill's model gives the conductivity of a glass, and Slack's formula a rough one for the crystal, with no scattering calculated and the anharmonicity guessed from Poisson's ratio. In our test on 51 measured crystals, with r²SCAN's elastic constants, Slack's was typically off by a factor of 2.6, either way. The ground state's own program gives the stresses. Our own scripts fit the elastic constants to them, and apply the published formulas."}, "structure": {"origin_choice": 2, "cell": {"a": 3.294, "b": 4.047, "c": 7.128}, "sites": [["Cu", "2a", 0.25, 0.25, 0.0379], ["Te", "2b", 0.25, 0.75, 0.2754]], "relaxed_in": "rVV10", "starting_structure": "a measured one from the Crystallography Open Database"}, "values": {"longitudinal_sound_speed_of_a_polycrystal_in_km/s": 2.73, "shear_sound_speed_of_a_polycrystal_in_km/s": 1.46, "Debye_mean_of_the_sound_speeds_in_km/s": 1.6, "highest_sound_speed_in_any_direction_in_km/s": 3.54, "lowest_sound_speed_in_any_direction_in_km/s": 1.12, "acoustic_impedance_of_a_polycrystal_in_MRayl": 18.2, "Debye_temperature_from_the_elastic_constants_in_K": 165, "least_lattice_thermal_conductivity_at_300_K_by_Cahill's_model_in_W/(m_K)": 0.37, "lattice_thermal_conductivity_at_300_K_by_Slack's_formula_in_W/(m_K)": null}, "notes_on_the_results": {"notes": ["Sound, from the elastic constants by VASP's rVV10: in a polycrystal 2.73 km/s lengthwise and 1.46 in shear, from a bulk modulus of 30.6 GPa, a shear modulus of 14.3 GPa and a density of 6.68 g/cm³. Its acoustic impedance is 18.2 MRayl.", "The three waves' speeds in km/s are 2.61, 1.71 and 1.12 along a; 3.54, 1.71 and 1.60 along b; 2.26, 1.60 and 1.12 along c. Over all directions they range from 1.12 to 3.54.", "Debye temperature: 165 K, from a mean speed of 1.60 km/s, which is over the single crystal's directions and weights the slowest waves most.", "Cahill's model gives 0.37 W/(m K) at 300 K for the conductivity that its lattice would have as a glass, which is roughly the least that it could have.", "In rVV10 it is a metal, whose electrons carry and scatter heat, so Slack's estimate is left out."]}, "run_times": {"this_calculation": ["The learned potential PET-OMat, finite-difference Hessian to precondition DFT's relaxation, 6 runs (4 atoms): 11 to 13 s each on 4 vCPUs (AMD EPYC), summing to 71 s.", "VASP, rVV10 relaxation in a fixed cell for the elastic constants, 6 runs (4 atoms, 4,356 k-points): from 15 min to 22 min (both of those: 4 steps) on 16 vCPUs, summing to 1.8 h.", "Together these used 29 vCPU-hours."]}}